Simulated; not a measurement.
{"formula": "K2Ho2PaS6", "space_group": "C2/m", "property": "magnetic ground state among collinear orders", "method": {"name": "r²SCAN+rVV10", "program": "our DFT code", "known_error": "On compounds of Ce, Yb and the actinides in our tests, it told rightly whether a magnet has a net moment or is an antiferromagnet in 29 of 41, and gave moments to 30 of 43 that have no magnetic order. Its competing phases and elements may have used any of our builds. Put on one zero, their energies agreed within 0.13 meV per atom in nine of ten, but about one magnetic run in fifty ended in another state."}, "notes": ["The moments are spins alone, and a site's is that within a sphere whose radius is about 0.4 of its atom's shortest bond.", "The values with spin–orbit coupling rest on a further run, with no atom moved and the spins started along c. All the others leave it out. That run, and the one without it on the same k-points, are VASP's in r²SCAN, since our DFT code can't add it with our PAW files that hold 4f electrons in the core. VASP's hold them there too.", "Few compounds of Pa have been made, so a missing competing phase is likelier than usual.", "Ho is calculated as trivalent, with its 4f electrons held in the core, so their moment and levels are left out. Its PAW file is pslibrary's, regenerated with an added f projector that was set by agreement with VASP.", "A partly filled 5f shell has several states in r²SCAN, and a calculation can end in one that is up to 0.1 eV per atom above the lowest, with another gap and another ranking of the magnetic orders.", "The moments on protactinium are the spins alone, without the orbital moment, which opposes the spin and is usually as large or larger. The real moments on protactinium, and their order, may be quite different, or they may vanish.", "r²SCAN puts the filled 5f levels of protactinium too high and the empty ones too low, so the real gap may be much wider than r²SCAN's.", "The ground state's values with spin–orbit coupling are our DFT code's without it, plus the changes that VASP finds in r²SCAN, since our DFT code can't add it with our PAW files that hold 4f electrons in the core."], "caution": "Some of these results are doubtful; see the notes after them.", "structure": {"cell": {"a": 6.918, "b": 11.991, "c": 7.735, "beta": 107.44}, "sites": [["K", "4g", 0, 0.1678, 0], ["Ho", "4h", 0, 0.3339, 0.5], ["Pa", "2c", 0, 0, 0.5], ["S", "4i", 0.2657, 0, 0.3005], ["S", "8j", 0.2324, 0.1677, 0.699]], "relaxed_in": "r²SCAN+rVV10", "starting_structure": "a calculated one from the Alexandria database"}, "values": {"magnetic_order_without_4f_moments": "ferromagnetic", "kind_of_order_is_decided_in_this_method": false, "net_moment_without_4f_moments_μB_per_formula_unit": 1.0, "magnetisation_without_4f_moments_T": 0.038, "site_moments_without_4f_moments_μB": {"Pa": 0.9}, "with_spin_orbit": {"sizes_of_spin_moments_without_4f_moments_μB": {"Pa": 0.87}, "net_spin_moment_without_4f_moments_μB_per_formula_unit": 0.95}, "without_it_on_the_same_k_points": {"sizes_of_spin_moments_without_4f_moments_μB": {"Pa": 0.92}, "net_spin_moment_without_4f_moments_μB_per_formula_unit": 1.0}, "list_of_orders": [{"order": "parallel spins", "energy_meV_per_magnetic_atom": 0}, {"order": "spins opposed in none of the Pa–Pa pairs at 6.92 Å and all at 7.74 Å", "energy_meV_per_magnetic_atom": 0.0}, {"order": "spins opposed in 2/3 of the Pa–Pa pairs at 6.92 Å and none at 7.74 Å", "energy_meV_per_magnetic_atom": 2.9}, {"order": "spins opposed in 2/3 of the Pa–Pa pairs at 6.92 Å and all at 7.74 Å", "energy_meV_per_magnetic_atom": 2.9}]}, "ground_state": {"method": "r²SCAN+rVV10", "program": "our DFT code", "energy_above_hull_meV_per_atom": 25}, "notes_on_the_results": {"notes": ["By their coarse meshes of k-points, the list's energies can be several meV off.", "The magnetic order is undecided, since the lowest states are too close to rank with confidence. One of them has opposed spins and no net moment, and the values are for another.", "This is the lowest state found from eight collinear starts. The list's distances and energies, per Pa, are from rougher runs with fewer k-points, on the structure relaxed from parallel spins. With the full k-points, and relaxed only where that promised a gain, the best other state lies within 0.1 meV per Pa of it. In the rougher runs, an opposed order at +2.9 meV per Pa has a gap in r²SCAN+rVV10 that is 0.07 eV wider than parallel spins'. The list leaves out the state without moments, which lies at +418."]}}